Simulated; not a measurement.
{"formula": "CaLaPd5Ga2", "space_group": "P4/mmm", "property": "optical response and colour of a metal", "method": {"name": "r²SCAN", "program": "dft", "known_error": "In our tests on 21 metals, its reflectance near 633 nm missed the measured one by 4 percentage points in the median, but by 19 to 28 in copper, TiN and AuAl₂, and in an earlier test by 38 in VN."}, "notes": ["The spectrum is that of independent particles, without local fields or spin–orbit coupling. The free electrons' damping isn't calculated, but taken as 0.1 eV. The transitions between bands are smeared by 0.1 eV, and their lifetimes, which would smooth peaks and dips, are left out.", "A reflectance is a flat surface's at normal incidence, and the colour is that of its mirror reflection in daylight. They and ε are means over polarisations. The film is free-standing and has that mean ε, and the sunlight is AM1.5G. The sphere is far smaller than the wavelength, and a value for a range is a mean over photon energy. The dip is the lowest clear local minimum from 390 to 750 nm, and its place is only rough.", "r²SCAN misplaces the f levels of La, so the transitions from or to them are unreliable.", "The lowest plasmon is taken as the first energy at which ε₁ rises through zero with an ε₂ under 2, or under 5 if that zero is sharp. The strongest peak of energy loss can lie far higher. Over 8 eV ε₁ often grazes zero, so the plasmon can be many eV wide, and another zero could have counted. Its energy hasn't been tested against measurement."], "values": {"unscreened_plasma_energy_of_free_electrons_eV": 4.25, "least_unscreened_plasma_energy_over_polarisations_eV": 3.96, "polarisation_of_plasmon_and_onset": "none, as they are those of the mean ε", "lowest_plasmon_eV": 10.95, "interband_onset_eV": null, "reflectance_percent": {"450 nm": 52, "550 nm": 56, "633 nm": 50, "650 nm": 49}, "permittivity_at_633_nm": {"ε1": 2.4, "ε2": 17}, "dip_in_reflectance": {"wavelength_nm": 660, "reflectance_percent": 48}, "interband_ε2": {"0.5 eV": 39, "0.75 eV": 49, "1 eV": 35, "1.25 eV": 26, "1.5 eV": 19, "2 eV": 18, "3 eV": 8.8, "5 eV": 7.2}, "colour_CIELAB": {"L*": 79, "a*": -4, "b*": 3, "C*": 5}, "sunlight_absorbed_by_an_opaque_piece_percent": 42, "daylight_through_a_10_nm_film_percent": 25, "width_of_hyperbolic_range_eV": 0.0, "absorption_of_a_small_sphere_in_water_um2_per_um3": {"400 to 700 nm": 19, "700 to 1350 nm": 6.6}, "mean_interband_ε2_from_800_to_2500_nm": 34}, "structure": {"cell": {"a": 4.242, "c": 9.35}, "sites": [["Ca", "1a", 0, 0, 0], ["La", "1b", 0, 0, 0.5], ["Pd", "1d", 0.5, 0.5, 0.5], ["Pd", "4i", 0, 0.5, 0.273], ["Ga", "2h", 0.5, 0.5, 0.1364]], "relaxed_in": "r²SCAN", "starting_structure": "a calculated one from the Alexandria database"}, "ground_state": {"method": "r²SCAN", "program": "dft", "energy_above_hull_meV_per_atom": 46, "magnetic_order": "none"}, "notes_on_the_results": {"notes": ["The free electrons' plasma energy is 4.25 eV (4.4 across c and 4.0 along c). The mean ε₁ first rises through zero at 1.80 eV, but with an ε₂ of 15 that is too damped to count as a plasmon. The lowest zero that is sharp, or has little loss, is the plasmon at 10.95 eV.", "Up to 8 eV, the mean ε₂ of the transitions between bands has local peaks of 49 at 0.8 eV and 19 at 2.1 eV. It is already over 1 at 0.3 eV, the lowest energy that is looked at, so no onset is given. A clear window, in which it stays under 1 just above the plasmon, is looked for only where the plasmon lies under 5 eV.", "At 633 nm, by axis, ε is −0.44 + 19i across c and 7.9 + 14i along c. Depending on the polarisation, it reflects 53% across c and 43% along c, a contrast of 10 points.", "The absorption of a small sphere of it in water has no strong, clear peak between 0.5 and 5 eV, but rises to 65 μm² per μm³ by 5 eV. The sphere's plasmon needs ε₁ near −3.5 and a small ε₂.", "From 1.66 eV to 2.33 eV, ε₁ is negative for one polarisation and positive for another, and that is the widest of several such stretches. But to count as hyperbolic it has to be larger in size than ε₂ in both, and no such range is 0.05 eV wide. Within that stretch it comes nearest at 2.16 eV, where ε is −4.8 + 19i across c and 5.1 + 20i along c."]}, "run_times": {"this_property": ["r²SCAN single point with independent-particle optics (9 atoms, 384 k-points, 192-point k-mesh for the optics, 162 bands, k·p interpolation between the k-points): 82 s on 4 vCPUs (AMD EPYC)."]}}